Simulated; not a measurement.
{"formula": "K2MnRh2S6", "space_group": "C2/m", "property": "electric field gradients and quadrupole couplings", "method": {"name": "r²SCAN", "program": "dft", "known_error": "In our tests on 74 crystals, none a known magnet or with a U, 83 quadrupole couplings lay typically 10% from the measured ones, but small ones can be far off, and in four salts with nearly degenerate d orbitals Fe's Mössbauer splittings were mostly 1.6 to 3 times too large."}, "notes": ["The gradients are for atoms at rest. Vzz is the tensor's principal value of largest size. A coupling is the size of eQVzz/h, for the isotope's tabulated quadrupole moment Q (Stone, IAEA, INDC(NDS)-0833, 2021). A site's number counts its element's sites in the structure's order.", "The gradients are those of the magnetic state, whose order, uneven filling of the orbitals or slight distortion can give a site a gradient or an asymmetry that the structure's symmetry forbids. Where it makes a site's atoms differ, the largest is given. An NQR line leaves out the hyperfine field of that order, which would split it.", "The remaining notes are on the crystal's structure and ground state.", "r²SCAN can choose the wrong magnetic order, or give one to a crystal that really has none."], "caution": "The crystal's structure or ground state is in some doubt; see the notes after the results.", "values": {"sites": {"K": {"Vzz_1e21_V_per_m2": -2.71, "asymmetry": 0.09, "isotope": "39K", "quadrupole_coupling_size_MHz": 3.95, "highest_NQR_line_MHz": 1.98}, "Mn": {"Vzz_1e21_V_per_m2": 1.89, "asymmetry": 0.19, "Vzz_axis": "at 58° to its shortest bond (to S)", "isotope": "55Mn", "quadrupole_coupling_size_MHz": 15.1, "highest_NQR_line_MHz": 4.49}, "Rh": {"Vzz_1e21_V_per_m2": 1.71, "asymmetry": 0.15}, "S1": {"Vzz_1e21_V_per_m2": -3.61, "asymmetry": 0.31, "isotope": "33S", "quadrupole_coupling_size_MHz": 6.05, "highest_NQR_line_MHz": 3.08}, "S2": {"Vzz_1e21_V_per_m2": -3.7, "asymmetry": 0.46, "isotope": "33S", "quadrupole_coupling_size_MHz": 6.2, "highest_NQR_line_MHz": 3.21}}}, "structure": {"cell": {"a": 6.143, "b": 10.659, "c": 7.497, "beta": 106.16}, "sites": [["K", "4g", 0, 0.1679, 0], ["Mn", "2c", 0, 0, 0.5], ["Rh", "4h", 0, 0.3326, 0.5], ["S", "4i", 0.2748, 0, 0.33], ["S", "8j", 0.2237, 0.1647, 0.6695]], "relaxed_in": "r²SCAN", "starting_structure": "a calculated one from the Alexandria database"}, "ground_state": {"method": "r²SCAN", "program": "dft", "energy_above_hull_meV_per_atom": 0, "magnetic_order": "antiferromagnetic"}, "notes_on_the_results": {"notes": ["By Löwdin's projections, Mn's d orbitals hold 5.35 electrons, and dxy + dx²−y² − (dxz + dyz)/2 − dz² is −0.02, with z along the axis of Vzz. These counts move charge from anions to cations, so they compare only between sites with like neighbours, and to about 0.03 electron. A positive imbalance makes Vzz more positive, but uneven p orbitals, which aren't counted, often outweigh it.", "The remaining notes are on the crystal's structure and ground state.", "Without a U, the gap in r²SCAN of a compound with moments on an open d shell can be several times too narrow."]}, "run_times": {"this_property": ["r²SCAN single point with electric field gradients (22 atoms, 90 k-points, spin-polarised): 43 s on 16 vCPUs (AMD EPYC).", "r²SCAN single point (22 atoms, 90 k-points, spin-polarised): 54 s on 16 vCPUs (AMD EPYC).", "Together these used 26 vCPU-minutes."]}}